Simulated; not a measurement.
{"formula": "Cs2SeBr2Cl4", "space_group": "I4/mmm", "property": "Bader charges", "method": {"name": "r²SCAN+rVV10, with Bader's analysis of the density", "program": "our DFT code", "known_error": "In our tests on over 100 crystals, our DFT code's and VASP's mean charges of an element differed by 0.01 e in the median, and by about 0.3 e at most, in perchlorates, where our DFT code's match a calculation with all the electrons."}, "notes": ["A Bader charge is not an oxidation state: in a salt it's usually smaller, and in an alloy it also counts how the atoms share the space.", "Our own script averages the atoms' charges, and gives any maximum of the density on a bond between two like atoms of a non-metal or metalloid to those atoms.", "The remaining notes are on the crystal's structure and ground state.", "The gap of a halide in r²SCAN+rVV10 is typically 25 to 35% too narrow, by our tests."], "values": {"mean_charges_e": {"Cs": 0.87, "Se": 1.14, "Br": -0.41, "Cl": -0.51}, "mean_basin_volumes_Å3": {"Cs": 35.8, "Se": 14.2, "Br": 35.4, "Cl": 30.6}}, "structure": {"cell": {"a": 7.443, "c": 10.077}, "sites": [["Cs", "4d", 0, 0.5, 0.25], ["Se", "2a", 0, 0, 0], ["Br", "4e", 0, 0, 0.2564], ["Cl", "8h", 0.2303, 0.2303, 0]], "relaxed_in": "r²SCAN+rVV10", "starting_structure": "a calculated one from the Alexandria database"}, "ground_state": {"method": "r²SCAN+rVV10", "program": "our DFT code", "energy_above_hull_meV_per_atom": 3, "magnetic_order": "none"}, "run_times": {"this_property": ["Our DFT code, r²SCAN+rVV10 single point with Bader charges (9 atoms, 5×5×5 k-mesh): 16 s on 4 vCPUs (AMD EPYC)."]}}